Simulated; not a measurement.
{"material": "amorphous Y₀.₉La₀.₁O₀.₉₁N₀.₃₉ on monolayer MoS₂", "family": "amorphous insulators on monolayer channels", "design": {"channel": "MoS2", "host": "Y", "guest": "La", "share": 0.1, "nitrogen": 0.3}, "what": "one periodic stack of amorphous Y₀.₉La₀.₁O₀.₉₁N₀.₃₉ and monolayer MoS₂, with two interfaces", "formula": "La5Mo12Y43H8N20O46S24", "method": "A stack is periodic, with one perfect trigonal prismatic sheet of 12 formula units between the two faces of a film of the insulator. The film was melted and quenched alone by the learned potential PET-MAD, with every mass set to 25 u, and four hydrogens on each face, which extra anions balance (two H₂O in an oxide). Restraints kept it within 21 Å, the anions apart, and each hydrogen on an anion near its face. That potential, with D3's dispersion, laid the sheet on the film and set the stack's height. Then r²SCAN+rVV10 relaxed its atoms for up to about eight steps at Γ, and r²SCAN at one other k-point lined up the sheet and the film's middle by the potentials at their atoms. The insulator's edges are medians over 6 cells of the glass alone, which PET-MAD quenched and r²SCAN relaxed. They are from PBE0 with 1/ε∞ of exact exchange, in one snapshot of PET-MAD's zero-point and 300 K vibrations. The sheet is cut from the 2H crystal, as r²SCAN+rVV10 relaxes that. Its edges are the free sheet's in HSE06, each moved as spin–orbit coupling moves r²SCAN's. The code is our DFT code, but for the crystal, the spin–orbit shifts and the glass's ε∞, which are VASP's.", "check_against_measurements": {"summary": "This method failed its check, against 20 barriers for holes by photoemission on MoS₂ and WS₂ of one or more layers. A change of insulator was 1.31 eV off (root mean square), where 0.5 was allowed and predicting no change gives 1.28. The values were 1.0 eV off, and the worst, one each of TiO₂ and ZnO, 2.5 eV. Three changes of channel on silica were 0.95 eV off, against 0.57. Six conduction edges by internal photoemission were from 0.4 eV too low to 1.4 eV too high. These figures are from before hydrogen was tethered to the anions in the melt. The channel's gap, which the barrier for electrons subtracts, is unchecked, as are the density, the permittivity and the bonds.", "properties": {}}, "caveats": ["The barriers rest on the dipoles of the film's faces, which the potential and the assumed amount of hydrogen set, and the standard errors leave that out. The potential feels no long-range field, and nothing keeps a film unpolarised. So a stack's barriers are for the film's middle, between faces whose own can differ by 2 eV. An insulator that is grown on a sheet may meet it quite differently, and its screening of the sheet's gap isn't included.", "A stack has a gap if r²SCAN gives it over 0.3 eV at its one k-point. The others are averaged in, and the mean is unsound if they are the majority.", "By our own rule, a cell is partly crystallised if its cations' strongest Bragg peak is over half a perfect crystal's. Glassy ones have 0.15 to 0.4 of it, and some lie between.", "The hybrid's gaps of these glasses can miss those of real films by about 2 eV either way. Silica's is 9.9 eV against a measured 8.9 (Afanas'ev and Stesmans, 2000).", "The quick quench leaves defects in some films, such as molecules of water, or silicon with under four anions."], "this_stack": {"electron_barrier_ev": null, "hole_barrier_ev": null, "r2scan_gap_at_one_k_point_ev": 0.059}, "mean_of_all_stacks": {"electron_barrier_ev": null, "hole_barrier_ev": null, "percent_with_a_gap": 0.0}, "partly_crystallised": false, "strongest_bragg_peak_of_the_cations": 0.299, "closest_pair_across_without_hydrogen": {"atoms": "S–O", "angstrom": 2.68}, "hydrogens_on_no_anion": 0, "oxygens_with_two_or_more_hydrogens": 0, "quench_ps": 14.4, "structure_from_learned_potential": {"lattice_angstrom": [[11.0, 0.0, 0.0], [-5.5, 9.526, 0.0], [0.0, 0.0, 24.616]], "sites_fractional": [["Mo", 0.1567, 0.6278, 0.0704], ["S", 0.8239, 0.2932, 0.0081], ["S", 0.822, 0.2958, 0.1339], ["Mo", 0.3239, 0.9623, 0.0711], ["S", 0.9906, 0.6299, 0.0068], ["S", 0.9883, 0.6281, 0.1323], ["Mo", 0.1557, 0.13, 0.0727], ["S", 0.8239, 0.7968, 0.0059], ["S", 0.8214, 0.7943, 0.133], ["Mo", 0.3217, 0.4614, 0.0695], ["S", 0.9914, 0.1282, 0.008], ["S", 0.9879, 0.1275, 0.1347], ["Mo", 0.4911, 0.7959, 0.0697], ["S", 0.1533, 0.4607, 0.0073], ["S", 0.157, 0.4615, 0.1337], ["Mo", 0.4891, 0.2944, 0.069], ["S", 0.1564, 0.9656, 0.0097], ["S", 0.1559, 0.9612, 0.1349], ["Mo", 0.6563, 0.6287, 0.0688], ["S", 0.3191, 0.2921, 0.0074], ["S", 0.3264, 0.299, 0.1337], ["Mo", 0.8228, 0.9615, 0.0704], ["S", 0.4886, 0.6278, 0.0062], ["S", 0.4887, 0.6291, 0.1317], ["Mo", 0.6564, 0.1283, 0.0706], ["S", 0.3237, 0.7955, 0.0075], ["S", 0.3247, 0.7953, 0.1335], ["Mo", 0.8231, 0.4606, 0.0692], ["S", 0.4888, 0.127, 0.0065], ["S", 0.4905, 0.1305, 0.1338], ["Mo", 0.988, 0.7958, 0.0702], ["S", 0.6563, 0.461, 0.0056], ["S", 0.6569, 0.46, 0.1303], ["Mo", 0.9895, 0.294, 0.0712], ["S", 0.6579, 0.9636, 0.0073], ["S", 0.6559, 0.9615, 0.1336], ["O", 0.0778, 0.2986, 0.5843], ["N", 0.6762, 0.0644, 0.7872], ["N", 0.1222, 0.7748, 0.5876], ["Y", 0.0538, 0.4156, 0.2928], ["Y", 0.9091, 0.378, 0.5787], ["N", 0.5135, 0.4764, 0.5319], ["O", 0.4795, 0.1822, 0.7422], ["Y", 0.7905, 0.0839, 0.3316], ["N", 0.7862, 0.1602, 0.5348], ["Y", 0.9685, 0.5212, 0.75], ["N", 0.4723, 0.4572, 0.787], ["Y", 0.8508, 0.8508, 0.4224], ["O", 0.2993, 0.462, 0.6953], ["N", 0.4275, 0.103, 0.5586], ["O", 0.337, 0.6429, 0.5985], ["N", 0.1533, 0.9425, 0.8103], ["La", 0.9431, 0.0739, 0.5405], ["Y", 0.1061, 0.4495, 0.4276], ["Y", 0.3886, 0.4169, 0.3349], ["Y", 0.7017, 0.6092, 0.7479], ["Y", 0.6998, 0.6743, 0.3156], ["O", 0.6959, 0.7553, 0.6088], ["Y", 0.275, 0.706, 0.5233], ["O", 0.5782, 0.4643, 0.6696], ["Y", 0.493, 0.7692, 0.4103], ["O", 0.6357, 0.6737, 0.43], ["O", 0.4569, 0.0723, 0.8525], ["N", 0.4907, 0.6708, 0.3249], ["O", 0.7513, 0.3999, 0.7565], ["N", 0.0747, 0.5674, 0.3583], ["Y", 0.6779, 0.1804, 0.7072], ["O", 0.245, 0.9434, 0.6887], ["La", 0.3882, 0.7873, 0.2775], ["Y", 0.2783, 0.3436, 0.5396], ["O", 0.5158, 0.8443, 0.5121], ["Y", 0.0277, 0.6797, 0.25], ["Y", 0.5845, 0.8337, 0.785], ["Y", 0.3241, 0.0473, 0.4771], ["O", 0.7046, 0.9742, 0.4091], ["O", 0.9889, 0.9612, 0.6341], ["Y", 0.573, 0.3513, 0.5924], ["O", 0.4573, 0.3199, 0.8882], ["O", 0.9493, 0.1839, 0.2621], ["Y", 0.8998, 0.7254, 0.6163], ["O", 0.2058, 0.8677, 0.286], ["O", 0.3146, 0.5932, 0.4569], ["O", 0.3656, 0.3378, 0.4179], ["Y", 0.5211, 0.5336, 0.8726], ["O", 0.0317, 0.4785, 0.666], ["Y", 0.1431, 0.1757, 0.4114], ["N", 0.7626, 0.3332, 0.8832], ["O", 0.0497, 0.3688, 0.7792], ["Y", 0.351, 0.963, 0.7704], ["Y", 0.5802, 0.3022, 0.8195], ["Y", 0.4817, 0.5903, 0.6426], ["N", 0.3393, 0.7448, 0.7785], ["Y", 0.1553, 0.7902, 0.3819], ["O", 0.3225, 0.2667, 0.6192], ["O", 0.5221, 0.1621, 0.4288], ["N", 0.8689, 0.8279, 0.5085], ["Y", 0.9153, 0.1206, 0.7819], ["Y", 0.6709, 0.0773, 0.8755], ["O", 0.9, 0.1592, 0.8685], ["Y", 0.9897, 0.749, 0.8593], ["Y", 0.109, 0.0061, 0.2988], ["O", 0.029, 0.2387, 0.4642], ["O", 0.0513, 0.5197, 0.5072], ["La", 0.2706, 0.0787, 0.8895], ["N", 0.2092, 0.0203, 0.3824], ["O", 0.7399, 0.6146, 0.8397], ["O", 0.9559, 0.0227, 0.3562], ["Y", 0.7325, 0.1882, 0.4514], ["Y", 0.0476, 0.9348, 0.73], ["O", 0.1937, 0.8143, 0.4698], ["Y", 0.6264, 0.7153, 0.5238], ["N", 0.5463, 0.8197, 0.876], ["N", 0.831, 0.8919, 0.7565], ["La", 0.2236, 0.715, 0.6588], ["Y", 0.2258, 0.0209, 0.6075], ["N", 0.043, 0.5931, 0.8381], ["O", 0.8632, 0.4602, 0.2718], ["O", 0.8685, 0.1547, 0.6933], ["Y", 0.4286, 0.0907, 0.3472], ["O", 0.1868, 0.1291, 0.5073], ["O", 0.3673, 0.2227, 0.2907], ["Y", 0.9508, 0.6527, 0.4967], ["Y", 0.7578, 0.9206, 0.673], ["O", 0.5814, 0.9688, 0.6621], ["N", 0.2668, 0.5049, 0.875], ["La", 0.6161, 0.3408, 0.2547], ["O", 0.6984, 0.2598, 0.6235], ["O", 0.1825, 0.8418, 0.9103], ["O", 0.9185, 0.6983, 0.4052], ["O", 0.8166, 0.5266, 0.5691], ["O", 0.9227, 0.7911, 0.2822], ["N", 0.5878, 0.0781, 0.2857], ["O", 0.1793, 0.6017, 0.245], ["O", 0.776, 0.4233, 0.4538], ["O", 0.3866, 0.8683, 0.3672], ["O", 0.9277, 0.6896, 0.7069], ["Y", 0.2871, 0.733, 0.8712], ["Y", 0.0158, 0.388, 0.8701], ["N", 0.6197, 0.5677, 0.2345], ["Y", 0.8423, 0.479, 0.3674], ["O", 0.1377, 0.1714, 0.7311], ["Y", 0.5814, 0.0353, 0.5776], ["O", 0.1656, 0.3473, 0.3511], ["Y", 0.0875, 0.3022, 0.6723], ["Y", 0.3759, 0.2992, 0.7136], ["O", 0.581, 0.7135, 0.7119], ["N", 0.6265, 0.4535, 0.3413], ["O", 0.8568, 0.2778, 0.3722], ["Y", 0.5799, 0.4402, 0.4453], ["Y", 0.2888, 0.5098, 0.7799], ["H", 0.5289, 0.5637, 0.2233], ["H", 0.9306, 0.1651, 0.2238], ["H", 0.6128, 0.0819, 0.2452], ["H", 0.6891, 0.6291, 0.2054], ["H", 0.7279, 0.3485, 0.9196], ["H", 0.2716, 0.4713, 0.9132], ["H", 0.5708, 0.8059, 0.9147], ["H", 0.8134, 0.4335, 0.8673]]}, "structure_after_r2scan": {"lattice_angstrom": [[11.0, 0.0, 0.0], [-5.5, 9.526, 0.0], [0.0, 0.0, 24.616]], "sites_fractional": [["Mo", 0.1484, 0.6125, 0.0676], ["S", 0.8153, 0.2759, 0.0055], ["S", 0.8125, 0.2778, 0.1321], ["Mo", 0.3131, 0.9442, 0.0681], ["S", 0.9812, 0.6125, 0.0039], ["S", 0.9811, 0.612, 0.1308], ["Mo", 0.1467, 0.1123, 0.0709], ["S", 0.8151, 0.7796, 0.0037], ["S", 0.8135, 0.7778, 0.1302], ["Mo", 0.3129, 0.4446, 0.0671], ["S", 0.9829, 0.112, 0.0056], ["S", 0.9782, 0.1099, 0.1329], ["Mo", 0.4804, 0.7789, 0.0666], ["S", 0.1429, 0.4424, 0.0047], ["S", 0.1484, 0.4457, 0.1312], ["Mo", 0.4803, 0.2784, 0.0673], ["S", 0.147, 0.9488, 0.0066], ["S", 0.1467, 0.9428, 0.1329], ["Mo", 0.6477, 0.6106, 0.0667], ["S", 0.3105, 0.275, 0.0051], ["S", 0.3165, 0.282, 0.1321], ["Mo", 0.8147, 0.9458, 0.068], ["S", 0.4807, 0.6106, 0.0031], ["S", 0.4803, 0.6126, 0.1291], ["Mo", 0.6469, 0.1115, 0.0684], ["S", 0.3136, 0.779, 0.0037], ["S", 0.3155, 0.7784, 0.1309], ["Mo", 0.8143, 0.4438, 0.0673], ["S", 0.4798, 0.1111, 0.0041], ["S", 0.4801, 0.1121, 0.1314], ["Mo", 0.9809, 0.7789, 0.0677], ["S", 0.6473, 0.4435, 0.0036], ["S", 0.6485, 0.4436, 0.1293], ["Mo", 0.9801, 0.2766, 0.0693], ["S", 0.6496, 0.9481, 0.0044], ["S", 0.6459, 0.9436, 0.1311], ["O", 0.0825, 0.3043, 0.5866], ["N", 0.6807, 0.0717, 0.7883], ["N", 0.1203, 0.78, 0.5873], ["Y", 0.0565, 0.4179, 0.2939], ["Y", 0.9115, 0.3814, 0.5793], ["N", 0.5127, 0.4827, 0.5329], ["O", 0.4869, 0.1937, 0.7441], ["Y", 0.7912, 0.0867, 0.334], ["N", 0.7922, 0.1629, 0.535], ["Y", 0.9731, 0.5304, 0.7491], ["N", 0.4771, 0.464, 0.7884], ["Y", 0.8512, 0.8518, 0.4237], ["O", 0.3048, 0.4681, 0.6958], ["N", 0.4341, 0.1043, 0.5584], ["O", 0.346, 0.6621, 0.5998], ["N", 0.1604, 0.946, 0.8117], ["La", 0.9472, 0.0741, 0.544], ["Y", 0.1067, 0.4524, 0.4301], ["Y", 0.3929, 0.4203, 0.3361], ["Y", 0.7054, 0.6144, 0.747], ["Y", 0.7052, 0.6784, 0.3153], ["O", 0.697, 0.7677, 0.6082], ["Y", 0.2782, 0.7121, 0.5232], ["O", 0.5855, 0.4748, 0.6704], ["Y", 0.4952, 0.7733, 0.4119], ["O", 0.6368, 0.6767, 0.4309], ["O", 0.4618, 0.08, 0.8533], ["N", 0.4951, 0.6726, 0.3247], ["O", 0.7571, 0.4107, 0.7575], ["N", 0.0759, 0.5696, 0.358], ["Y", 0.6836, 0.1903, 0.7076], ["O", 0.2487, 0.956, 0.6895], ["La", 0.3899, 0.7895, 0.2798], ["Y", 0.2718, 0.3456, 0.5359], ["O", 0.5164, 0.8497, 0.5088], ["Y", 0.0286, 0.6774, 0.2512], ["Y", 0.5893, 0.8421, 0.7843], ["Y", 0.324, 0.0503, 0.4781], ["O", 0.7076, 0.9773, 0.4106], ["O", 0.9879, 0.9676, 0.6358], ["Y", 0.5737, 0.3558, 0.5934], ["O", 0.4662, 0.3309, 0.8916], ["O", 0.945, 0.1873, 0.2623], ["Y", 0.8965, 0.7312, 0.6159], ["O", 0.2044, 0.8667, 0.2869], ["O", 0.3158, 0.5967, 0.4569], ["O", 0.367, 0.3336, 0.4191], ["Y", 0.5249, 0.542, 0.8725], ["O", 0.0328, 0.4837, 0.6662], ["Y", 0.144, 0.179, 0.408], ["N", 0.7697, 0.3434, 0.8837], ["O", 0.0549, 0.3783, 0.7796], ["Y", 0.3592, 0.9734, 0.769], ["Y", 0.5869, 0.3154, 0.82], ["Y", 0.4843, 0.5979, 0.6426], ["N", 0.346, 0.7536, 0.7793], ["Y", 0.1557, 0.791, 0.3833], ["O", 0.3319, 0.2722, 0.6211], ["O", 0.5188, 0.1617, 0.4285], ["N", 0.8703, 0.8261, 0.5098], ["Y", 0.9212, 0.1296, 0.7825], ["Y", 0.6757, 0.0859, 0.8752], ["O", 0.9054, 0.1684, 0.8697], ["Y", 0.9895, 0.7543, 0.8587], ["Y", 0.1065, 0.0017, 0.2992], ["O", 0.076, 0.2607, 0.4724], ["O", 0.0537, 0.5229, 0.5079], ["La", 0.2778, 0.0829, 0.8897], ["N", 0.2065, 0.0195, 0.3826], ["O", 0.7441, 0.618, 0.8417], ["O", 0.953, 0.0207, 0.3554], ["Y", 0.7224, 0.1845, 0.4531], ["Y", 0.0528, 0.9434, 0.73], ["O", 0.1927, 0.817, 0.4708], ["Y", 0.6252, 0.7199, 0.524], ["N", 0.5502, 0.8283, 0.8759], ["N", 0.8358, 0.8999, 0.7578], ["La", 0.221, 0.7256, 0.6576], ["Y", 0.2315, 0.035, 0.605], ["N", 0.0482, 0.6024, 0.8376], ["O", 0.8639, 0.4591, 0.2724], ["O", 0.8722, 0.1622, 0.6949], ["Y", 0.4262, 0.0925, 0.3483], ["O", 0.1897, 0.12, 0.519], ["O", 0.3684, 0.2267, 0.2908], ["Y", 0.9514, 0.6546, 0.498], ["Y", 0.762, 0.9293, 0.6735], ["O", 0.5853, 0.9776, 0.6656], ["N", 0.2713, 0.5157, 0.8757], ["La", 0.6161, 0.3417, 0.2578], ["O", 0.7004, 0.2634, 0.6235], ["O", 0.1787, 0.8423, 0.9132], ["O", 0.9165, 0.6993, 0.4038], ["O", 0.8189, 0.5314, 0.5702], ["O", 0.9217, 0.7919, 0.2774], ["N", 0.5891, 0.0821, 0.2879], ["O", 0.1801, 0.6008, 0.2435], ["O", 0.7742, 0.4241, 0.455], ["O", 0.3875, 0.8701, 0.3679], ["O", 0.9329, 0.6986, 0.7072], ["Y", 0.2899, 0.7417, 0.8703], ["Y", 0.021, 0.3976, 0.8686], ["N", 0.6177, 0.567, 0.2334], ["Y", 0.8429, 0.4785, 0.3694], ["O", 0.1414, 0.1794, 0.7329], ["Y", 0.5866, 0.04, 0.5796], ["O", 0.1681, 0.3483, 0.351], ["Y", 0.0905, 0.3105, 0.6736], ["Y", 0.3784, 0.3039, 0.7132], ["O", 0.5872, 0.72, 0.7124], ["N", 0.6284, 0.4567, 0.3417], ["O", 0.8633, 0.2788, 0.378], ["Y", 0.581, 0.4455, 0.4474], ["Y", 0.295, 0.5184, 0.7793], ["H", 0.5267, 0.5669, 0.2262], ["H", 0.9185, 0.172, 0.2246], ["H", 0.6225, 0.0919, 0.2481], ["H", 0.6844, 0.6315, 0.2042], ["H", 0.7275, 0.3551, 0.9189], ["H", 0.273, 0.4688, 0.9115], ["H", 0.5732, 0.808, 0.9139], ["H", 0.8185, 0.4439, 0.8683]]}, "definitions": "The barrier for holes is the channel's valence edge less the insulator's, and that for electrons is the insulator's conduction edge less the channel's. By our own rule, the glass's valence edge passes over one filled level for every 20 anions, which in oxides usually puts it 0.2 to 0.7 eV under the highest, and with nitrogen can put it further. Its conduction edge passes over up to as many empty levels that are spread over fewer than ten atoms.", "notes_on_the_results": {"why_null": "Most of this design's stacks have no gap, so charge can cross their interfaces and pin the line-up. The mean barriers are left null, as are those of each stack with no gap."}, "run_times": ["r²SCAN and HSE06 on the channel in our DFT code, 2 runs (3 to 12 atoms): 8 to 30 s each on 16 vCPUs (AMD EPYC, Intel Xeon).", "melt, quench and vibrations of the glass with PET-MAD, 6 runs (99 atoms): 1,767 to 1,987 s each on 4 vCPUs (AMD EPYC).", "r²SCAN relaxation of the glass in our DFT code, 6 runs (99 atoms): 132 to 660 s each on 16 vCPUs (AMD EPYC, Intel Xeon).", "levels of the glass in our DFT code, once with HSE06 and twice with dielectric-dependent PBE0, 6 runs (99 atoms): 228 to 455 s each on 16 vCPUs (AMD EPYC).", "melt and quench of the film with PET-MAD, 16 runs (122 atoms): 691 to 2,136 s each on 4 vCPUs (AMD EPYC, Intel Xeon).", "relaxation of the sheet on the film with PET-MAD and D3, 16 runs (158 atoms): 229 to 1,014 s each on 4 vCPUs (AMD EPYC, Intel Xeon).", "r²SCAN+rVV10 relaxation of the stack in our DFT code, 16 runs (158 atoms): 66 to 253 s each on 16 vCPUs (AMD EPYC, Intel Xeon)."]}